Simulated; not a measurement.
{"formula": "La2Se3", "space_group": "P2_1/m", "property": "band gap", "method": {"name": "HSE06, without phonons or spin–orbit coupling, but for the values that name the coupling", "program": "dft", "known_error": "In our tests on 150 semiconductors to which it gave 1 to 4 eV, HSE06 missed the measured gap by 0.3 eV on average, and was up to about 1 eV too narrow in ionic ones."}, "caution": "The crystal's structure or ground state is in some doubt; see the notes after the results.", "structure": {"cell": {"a": 8.346, "b": 4.262, "c": 8.511, "beta": 93.17}, "sites": [["La", "2e", 0.1878, 0.25, 0.1428], ["La", "2e", 0.2642, 0.25, 0.617], ["Se", "2e", 0.4853, 0.25, 0.3277], ["Se", "2e", 0.8214, 0.25, 0.1089], ["Se", "2e", 0.8829, 0.25, 0.6223]], "relaxed_in": "r²SCAN+rVV10", "starting_structure": "a calculated one from the Alexandria database"}, "values": {"band_gap_eV": 1.4, "gap_type": "direct", "valence_top_at": "Γ", "conduction_bottom_at": "Γ", "least_direct_gap_eV": 1.4, "band_gap_with_spin_orbit_eV": 1.37}, "measured": ["Measured on La2Se3 (I-43d): band gap 2.3 eV."], "ground_state": {"method": "r²SCAN+rVV10", "program": "dft", "energy_above_hull_meV_per_atom": 76, "band_gap_eV": 1.07, "magnetic_order": "none"}, "notes_on_the_results": {"notes": ["The gap with spin–orbit coupling is HSE06's, less the 0.03 eV that the coupling takes from the gap in r²SCAN on this structure.", "The remaining notes are on the crystal's structure and ground state.", "The crystal lies 76 meV per atom above another structure of this formula, one built by analogy with a form of Pm₂Se₃, in space group Pnma."]}, "run_times": {"this_property": ["HSE06 single point with band energies (10 atoms, 72 k-points, bands at 3 k-points): 24 s on 16 vCPUs (AMD EPYC).", "r²SCAN single point, 2 runs (10 atoms): 7 s (36 k-points) and 18 s (144 k-points) on 4 vCPUs (AMD EPYC).", "r²SCAN single point with band energies (10 atoms, 36 k-points, bands at 92 k-points): 10 s on 16 vCPUs (AMD EPYC).", "r²SCAN single point with band energies (10 atoms, 36 k-points, bands at 11 k-points): 8 s on 4 vCPUs (AMD EPYC).", "r²SCAN+SOC single point with band energies (10 atoms, 36 k-points, with a search for the band edges over many further k-points): 13 s on 16 vCPUs (Intel Xeon).", "Together these used 15 vCPU-minutes.", "Of these, the runs added for a study of the band edges with spin–orbit coupling (methods run: r²SCAN, r²SCAN+SOC) used 8.3 vCPU-minutes.", "A calculation may also rest on runs that weren't added for it."]}}